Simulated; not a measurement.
{"formula": "ZrW2O8", "space_group": "P-3m1", "property": "lattice thermal conductivity", "of": {"temperature_K": 300}, "method": {"name": "harmonic phonons by finite displacements in r²SCAN+rVV10", "program": "Our DFT code for the forces and phonopy 4.13 for the interpolation, with our own scripts for the force constants and sums", "known_error": "In our tests of r²SCAN, 11 of 136 crystals with a measured structure had an imaginary mode, and in 7 crystals whose lowest mode was at 20i to 73i cm⁻¹, VASP's lay within 9 cm⁻¹ of it."}, "notes": ["The values leave out spin–orbit coupling.", "The remaining notes are on the crystal's structure and ground state.", "In a wide-gap oxide of Ti, V, Nb, Ta, Mo or W, the gap in r²SCAN+rVV10 is typically 0 to 15% below the measured edge of absorption, by our tests."], "caution": "Some of these results are doubtful; see the notes after them.", "values": {"conductivity_W_per_m_K": null}, "structure": {"cell": {"a": 5.955, "c": 5.417}, "sites": [["Zr", "1a", 0, 0, 0], ["W", "2d", "1/3", "2/3", 0.3132], ["O", "2d", "1/3", "2/3", 0.631], ["O", "6i", 0.1675, 0.8325, 0.2133]], "relaxed_in": "r²SCAN+rVV10", "starting_structure": "a calculated one from the Alexandria database"}, "ground_state": {"method": "r²SCAN+rVV10", "program": "our DFT code", "energy_above_hull_meV_per_atom": 82, "magnetic_order": "none"}, "notes_on_the_results": {"notes": ["No conductivity was calculated, since the Boltzmann equation needs every phonon to be real.", "There are imaginary modes at 1 of the 5 wavevectors that were calculated. The lowest calculated mode is 39i cm⁻¹ at H. It has 60% of its kinetic energy on O, 23% on Zr and 17% on W. O moves furthest. So the crystal would distort at 0 K, unless zero-point motion prevents it. Heat can make such a structure stable, which harmonic phonons can't show.", "The remaining notes are on the crystal's structure and ground state.", "The crystal's relaxation moved far from the starting structure.", "Another structure of this formula, one built by analogy with a form of ZrMo₂O₈, in space group C2/m, lies 20 meV per atom below the crystal."]}, "run_times": {"this_property": ["Our DFT code, r²SCAN+rVV10 single point, 11 runs (11 atoms, 72 k-points): 10 to 17 s each on 4 vCPUs (AMD EPYC), summing to 2.7 min.", "Our DFT code, r²SCAN+rVV10 single point, 30 runs: from 6 s (22 atoms, 36 k-points) to 31 s (66 atoms, 12 k-points) on 16 vCPUs (AMD EPYC), summing to 6.2 min.", "Our DFT code, r²SCAN DFPT permittivity and Born charges with their ground state (11 atoms, 80 k-points, further k-points of its own for the field's response): 9 s on 16 vCPUs (AMD EPYC).", "phonopy, phonon spectrum and thermal properties from given force constants (11 atoms): 7 s on 4 vCPUs (Intel Xeon).", "phonopy, phonon density of states from given force constants (11 atoms): 4 s on 4 vCPUs (Intel Xeon).", "Together these used 1.9 vCPU-hours."]}}